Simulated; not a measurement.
{"formula": "RbH2PO4", "space_group": "I-42d", "property": "the elastic constants, and the bulk, shear and Young's moduli", "method": {"name": "small strains, starting from the crystal as relaxed in r²SCAN", "program": "VASP 6.6.1", "run_in": "r²SCAN", "as_run": ["VASP strained the relaxed crystal, in r²SCAN."], "in_general": "The cell is strained slightly along each independent direction, its atoms are relaxed, and the elastic constants are read from the stresses, in the ground state's own method and magnetic order. The moduli are Hill's means for a dense polycrystal at 0 K. They say how a perfect crystal gives at first, and nothing of when it yields or breaks. Our DFT code, VASP or ABINIT gives the forces and stresses, and our own scripts fit the constants to them. Outside our DFT code they also relax the atoms, and they correct VASP's stress for its cutoff.", "caveats": ["In the real crystal, the H of each of the shortest hydrogen bonds lies in one of two places at random. Here it lies midway between them."]}, "notes": ["VASP strained the relaxed crystal, in r²SCAN."], "caution": "Some of these results are doubtful; see the notes after them.", "values": {"bulk_modulus_in_GPa": null, "shear_modulus_in_GPa": null, "Young's_modulus_in_GPa": null}, "structure": {"cell": {"a": 7.568, "c": 7.267}, "sites": [["Rb", "4a", 0, 0, 0], ["H", "8d", 0.3644, 0.25, 0.125], ["P", "4b", 0, 0, 0.5], ["O", "16e", 0.0916, 0.6403, 0.871]], "relaxed_in": "r²SCAN", "starting_structure": "a calculated one from the Materials Project"}, "notes_on_the_results": {"notes": ["Stiffness: a strain of about 1% moves atoms by up to 0.22 Å, and that cell ends about 8 meV per atom below the relaxed crystal. So the crystal is unstable, or only a small barrier keeps it from a lower structure, and there are no reliable elastic constants. Atoms of the site H move furthest, one of them roughly along b, under the strain ε₃ = +1%, ε₆ = −1.5% (x along a and y in the plane of a and b).", "A linear fit to the stresses all the same gives, in GPa, C₁₁ = 79.6, C₁₂ = −9.5, C₁₃ = 16.8, C₃₃ = 57.4, C₄₄ = 12.4, C₆₆ = 0.6 (atoms relaxed under strains of about 1%, x along a and y in the plane of a and b). Hill's mean of those gives a bulk modulus of 29.4 GPa and a shear modulus of 10.3 GPa. These numbers may be far off, and don't count as results.", "That fit includes the lower structure's stress, so its numbers aren't this crystal's."]}, "run_times": {"this_calculation": ["The learned potential PET-OMat, finite-difference Hessian to precondition DFT's relaxation, 4 runs (16 atoms): 10 to 13 s each on 4 vCPUs (Intel Xeon), summing to 47 s.", "VASP, r²SCAN relaxation in a fixed cell for the elastic constants, 4 runs (16 atoms, 5×5×5 k-mesh): from 19 min (15 steps) to 35 min (18 steps) on 16 vCPUs, summing to 1.7 h.", "Together these used 27 vCPU-hours."]}}